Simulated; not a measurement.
{"series": "Zr in place of an atom near conductors' faces", "what_changes": "the face and the site", "about": "These values are gathered from the members' own records, and the series may have further members that aren't given here. A pair of members is compared in the methods that have both. The methods disagree on it if two put it in opposite orders, each by more than any stated margin, and it's otherwise too close to tell if one is within that margin. Signs are counted likewise. A percentage is null where the mean size is within the margin. Agreement between methods doesn't show that they're right.", "quantities": [{"quantity": "the formation energy at the inner site, in eV", "methods_and_checks": ["Plane-wave PAW DFT in VASP 6.6.1, with its usual datasets at 450 eV. rev-vdW-DF2 made the structures, from the proposals of the learned potential PET-MAD. RPBE, BEEF-vdW and r²SCAN+rVV10 are single points on those, with all lengths scaled to each one's own lattice. The face is an ideal one, in a small cell with no other defect, and energies are electronic unless they say otherwise. The outer site is that element's outermost, and the inner one the deepest that was calculated on the same sublattice, each with its depth under the face's outermost atoms. B, C, N, O, P, S, the halogens, Ga, As, In and Sb are counted from their hydrides less H2, H from H2, Mn from its free atom, and the rest from their solids. Our check against measurements, mostly quoted ones, had only lone atoms in pure metals, with no halogen and only two on a lattice site. It added the interstitials' zero-point energies. For the deepest H's energy against the enthalpy of solution in the bulk, in 14 cases (H), rev-vdW-DF2 was off by a mean 0.11 eV (24% of their mean size), and by 21% in the changes between them, which met our mark. The first figure is 42% in RPBE, 52% in BEEF-vdW and 23% in r²SCAN+rVV10. For the face's state against the deepest, beside the enthalpy of segregation, in 15 cases (C, S, Si and H), rev-vdW-DF2 was off by a mean 0.29 eV (23% of their mean size), and by 56% in the changes between them, which missed our mark. The first figure is 25% in RPBE, 25% in BEEF-vdW and 30% in r²SCAN+rVV10. Those on a lattice site were off by 0.70 eV (50%) and 0.75 eV (79%), against measurements that we had marked beforehand as weak."], "members": [{"member": "Al at 0.0 and 4.1 Å in CoAl(110)"}, {"member": "Al at 0.0 and 4.2 Å in NiAl(110)", "rev-vdW-DF2": 1.0, "RPBE": 0.99, "BEEF-vdW": 1.06, "r²SCAN+rVV10": 1.25}, {"member": "Al at 0.0 and 4.2 Å in RuAl(110)", "rev-vdW-DF2": -0.1, "RPBE": -0.03, "BEEF-vdW": -0.02, "r²SCAN+rVV10": 0.0}, {"member": "Al at 0.0 and 4.4 Å in IrAl(110)", "BEEF-vdW": 0.7}, {"member": "Al at 0.0 and 4.7 Å in Al(111)", "rev-vdW-DF2": -1.39, "RPBE": -1.31, "BEEF-vdW": -1.32, "r²SCAN+rVV10": -1.35}, {"member": "Al at 0.0 and 4.7 Å in θ-CuAl₂(001)"}, {"member": "Al at 0.0 and 4.9 Å in Al₃Sc(111)", "rev-vdW-DF2": 1.09, "BEEF-vdW": 1.12, "r²SCAN+rVV10": 1.2}, {"member": "Al at 0.0 and 5.4 Å in Al₃Ti(110)", "rev-vdW-DF2": 1.2, "RPBE": 1.17, "BEEF-vdW": 1.25, "r²SCAN+rVV10": 1.36}, {"member": "Al at 0.0 and 5.8 Å in RuAl(100)", "RPBE": -0.08, "BEEF-vdW": -0.06, "r²SCAN+rVV10": -0.07}, {"member": "Co at 0.0 and 3.8 Å in CoSi₂(110)", "note": "At 0.0 Å the guest lies 0.9 Å off the site, beside or over the vacancy, rather than in it. At 3.8 Å the guest lies 1.0 Å off the site, beside or over the vacancy, rather than in it. The state at 1.9 Å has one of the film's atoms 1.3 Å off its site, so its energy includes that rearrangement.", "rev-vdW-DF2": 2.15, "RPBE": 1.98, "BEEF-vdW": 1.97, "r²SCAN+rVV10": 2.05}, {"member": "Co at 0.0 and 4.0 Å in Co(0001)"}, {"member": "Co at 0.1 and 4.3 Å in CoSi(100)", "note": "The clean slab may be a magnet, as its test with spin gave no usable energy. The state at 0.9 Å may be a magnet, as its test with spin gave no usable energy. The state at 0.9 Å has one of the film's atoms 1.2 Å off its site, so its energy includes that rearrangement.", "rev-vdW-DF2": 2.88, "RPBE": 2.8, "BEEF-vdW": 2.89, "r²SCAN+rVV10": 3.25}, {"member": "Co at 0.2 and 4.1 Å in CoAl(110)", "rev-vdW-DF2": 2.77, "RPBE": 2.57, "BEEF-vdW": 2.74, "r²SCAN+rVV10": 3.17}, {"member": "Co at 0.7 and 3.8 Å in CoSi₂(111)", "note": "At 3.8 Å the guest lies 0.9 Å off the site, beside or over the vacancy, rather than in it. The state at 3.8 Å has one of the film's atoms 1.2 Å off its site, so its energy includes that rearrangement.", "rev-vdW-DF2": 1.86, "RPBE": 1.67, "BEEF-vdW": 1.7, "r²SCAN+rVV10": 1.74}, {"member": "Cu at 0.0 and 3.7 Å in Cu(110)"}, {"member": "Cu at 0.0 and 4.1 Å in Cu(111)"}, {"member": "Cu at 0.0 and 5.4 Å in Cu(100)", "rev-vdW-DF2": 0.3}, {"member": "Ir at 0.3 and 4.4 Å in IrAl(110)", "rev-vdW-DF2": 2.13, "RPBE": 2.1, "BEEF-vdW": 2.19, "r²SCAN+rVV10": 2.49}, {"member": "Ir at 0.6 and 3.5 Å in IrSi(011)", "note": "At 0.6 Å the guest lies 1.0 Å off the site, beside or over the vacancy, rather than in it. The state at 3.5 Å has a whole plane of the film shifted sideways by 0.4 Å, so its energy may depend on the slab's size.", "rev-vdW-DF2": 0.06}, {"member": "Mo at 0.0 and 4.0 Å in Mo(321)", "note": "The state at 2.3 Å may be a magnet, as its test with spin gave no usable energy."}, {"member": "Mo at 0.0 and 4.4 Å in Mo(110)", "RPBE": -0.2}, {"member": "Mo at 0.0 and 4.6 Å in Mo(100)"}, {"member": "Mo at 0.0 and 5.2 Å in Mo(111)", "rev-vdW-DF2": 0.06, "BEEF-vdW": 0.08}, {"member": "Mo at 0.1 and 4.6 Å in tetragonal MoSi₂(110)", "rev-vdW-DF2": 0.9}, {"member": "Mo at 1.1 and 5.0 Å in tetragonal MoSi₂(112)", "rev-vdW-DF2": 1.05, "RPBE": 1.18, "BEEF-vdW": 1.21, "r²SCAN+rVV10": 1.4}, {"member": "Mo at 1.2 and 4.6 Å in hexagonal MoSi₂(10-11)", "rev-vdW-DF2": 0.1, "r²SCAN+rVV10": 0.3}, {"member": "N at 0.0 and 4.3 Å in TiN(100)", "note": "At 0.0 Å the guest lies 1.5 Å off the site, beside or over the vacancy, rather than in it. At 4.3 Å the guest lies 1.2 Å off the site, beside or over the vacancy, rather than in it. The state at 0.0 Å isn't the lowest that was found. A structure with the guest over 2.4 Å from the site lies 0.39 eV lower, in rev-vdW-DF2 on the structures' mesh, and such structures weren't sought for themselves. The state at 2.1 Å isn't the lowest that was found. A structure with one of the film's atoms moved by over 1.5 Å lies 6.67 eV lower, in rev-vdW-DF2 on the structures' mesh, and such structures weren't sought for themselves.", "rev-vdW-DF2": 11.1, "RPBE": 10.18, "BEEF-vdW": 10.63, "r²SCAN+rVV10": 11.7}, {"member": "N at 0.0 and 4.8 Å in ε-TaN(10-11)", "note": "At 0.0 Å the guest lies 1.6 Å off the site, beside or over the vacancy, rather than in it. At 4.8 Å the guest lies 1.0 Å off the site, beside or over the vacancy, rather than in it. The state at 4.8 Å isn't the lowest that was found. A structure with one of the film's atoms moved by over 1.5 Å lies 5.94 eV lower, in rev-vdW-DF2 on the structures' mesh, and such structures weren't sought for themselves.", "rev-vdW-DF2": 10.63, "RPBE": 9.94, "BEEF-vdW": 10.41, "r²SCAN+rVV10": 11.24}, {"member": "Nb at 0.7 and 4.1 Å in NbSi₂(10-12)"}, {"member": "Ni at 0.0 and 4.0 Å in Ni(111)", "rev-vdW-DF2": -0.9, "r²SCAN+rVV10": -0.4}, {"member": "Ni at 0.0 and 4.4 Å in δ-Ni₂Si(100)", "note": "The clean slab may be a magnet, as its test with spin gave no usable energy. The state at 3.8 Å has a whole plane of the film shifted sideways by 0.3 Å, so its energy may depend on the slab's size.", "RPBE": 0.5}, {"member": "Ni at 0.0 and 5.2 Å in Ni(100)", "r²SCAN+rVV10": -0.5}, {"member": "Ni at 0.2 and 4.2 Å in NiAl(110)", "rev-vdW-DF2": 2.49, "RPBE": 2.33, "BEEF-vdW": 2.42, "r²SCAN+rVV10": 2.8}, {"member": "Ni at 0.3 and 4.0 Å in NiSi(111)", "note": "At 0.3 Å the guest lies 1.1 Å off the site, beside or over the vacancy, rather than in it. The state at 0.3 Å has one of the film's atoms 1.4 Å off its site, so its energy includes that rearrangement. The state at 1.7 Å has a whole plane of the film shifted sideways by 0.3 Å, so its energy may depend on the slab's size. The state at 1.7 Å isn't the lowest that was found. A structure with one of the film's atoms moved by over 1.5 Å lies 0.07 eV lower, in rev-vdW-DF2 on the structures' mesh, and such structures weren't sought for themselves. The state at 4.0 Å isn't the lowest that was found. A structure with one of the film's atoms moved by over 1.5 Å lies 0.77 eV lower, in rev-vdW-DF2 on the structures' mesh, and such structures weren't sought for themselves.", "rev-vdW-DF2": 1.9, "RPBE": 1.81, "BEEF-vdW": 1.81, "r²SCAN+rVV10": 2.19}, {"member": "Ni at 1.4 and 4.3 Å in NiAl(100)", "note": "The clean slab may be a magnet, as its test with spin gave no usable energy.", "rev-vdW-DF2": 2.68, "RPBE": 2.52, "BEEF-vdW": 2.64, "r²SCAN+rVV10": 3.11}, {"member": "Pd at 0.0 and 3.9 Å in Pd(100)", "rev-vdW-DF2": -3.96, "RPBE": -3.84, "BEEF-vdW": -3.88, "r²SCAN+rVV10": -4.1}, {"member": "Pt at 0.0 and 4.6 Å in Pt(111)", "rev-vdW-DF2": -4.39, "RPBE": -4.28, "BEEF-vdW": -4.32, "r²SCAN+rVV10": -4.67}, {"member": "Pt at 1.0 and 4.0 Å in PtSi(011)"}, {"member": "Rh at 0.0 and 3.7 Å in Rh(100)", "rev-vdW-DF2": -2.0, "RPBE": -1.98, "BEEF-vdW": -2.08, "r²SCAN+rVV10": -2.09}, {"member": "Rh at 0.0 and 4.3 Å in Rh(111)", "rev-vdW-DF2": -2.12, "RPBE": -2.09, "BEEF-vdW": -2.19, "r²SCAN+rVV10": -2.24}, {"member": "Rh at 0.0 and 4.5 Å in Rh(211)", "rev-vdW-DF2": -1.96, "RPBE": -1.93, "BEEF-vdW": -2.03, "r²SCAN+rVV10": -2.04}, {"member": "Rh at 0.0 and 5.2 Å in Rh(110)", "rev-vdW-DF2": -2.19, "RPBE": -2.17, "BEEF-vdW": -2.29, "r²SCAN+rVV10": -2.33}, {"member": "Ru at 0.0 and 3.9 Å in Ru(10-15)"}, {"member": "Ru at 0.0 and 4.2 Å in Ru(0001)"}, {"member": "Ru at 0.0 and 4.2 Å in RuAl(110)"}, {"member": "Ru at 0.0 and 4.4 Å in Ru(10-11)", "RPBE": -0.4, "BEEF-vdW": -0.5}, {"member": "Ru at 0.0 and 4.6 Å in Ru(10-10)"}, {"member": "Ru at 1.3 and 4.3 Å in RuAl(100)", "rev-vdW-DF2": 0.2}, {"member": "Sc at 0.2 and 4.9 Å in Al₃Sc(111)"}, {"member": "Si at 0.0 and 3.2 Å in Mo₃Si(110)", "rev-vdW-DF2": 2.16, "RPBE": 2.22, "BEEF-vdW": 2.23, "r²SCAN+rVV10": 2.41}, {"member": "Si at 0.0 and 3.8 Å in CoSi₂(110)", "rev-vdW-DF2": 0.4}, {"member": "Si at 0.0 and 4.2 Å in MnP-type RhSi(011)", "note": "The state at 1.4 Å has a whole plane of the film shifted sideways by 0.3 Å, so its energy may depend on the slab's size. The state at 4.2 Å has a whole plane of the film shifted sideways by 0.5 Å, so its energy may depend on the slab's size.", "rev-vdW-DF2": 1.26, "RPBE": 1.33, "BEEF-vdW": 1.4, "r²SCAN+rVV10": 1.43}, {"member": "Si at 0.0 and 4.2 Å in TaSi₂(10-12)", "note": "The state at 1.9 Å has one of the film's atoms 1.2 Å off its site, so its energy includes that rearrangement.", "rev-vdW-DF2": 1.72, "RPBE": 1.77, "BEEF-vdW": 1.83, "r²SCAN+rVV10": 1.86}, {"member": "Si at 0.0 and 4.4 Å in CoSi(100)", "note": "The clean slab may be a magnet, as its test with spin gave no usable energy.", "rev-vdW-DF2": 1.32, "RPBE": 1.38, "BEEF-vdW": 1.4, "r²SCAN+rVV10": 1.68}, {"member": "Si at 0.0 and 4.4 Å in tetragonal MoSi₂(112)", "RPBE": 1.31, "BEEF-vdW": 1.34, "r²SCAN+rVV10": 1.37}, {"member": "Si at 0.0 and 4.4 Å in tetragonal WSi₂(112)", "note": "The state at 2.5 Å isn't the lowest that was found. A structure with one of the film's atoms moved by over 1.5 Å lies 0.04 eV lower, in rev-vdW-DF2 on the structures' mesh, and such structures weren't sought for themselves.", "rev-vdW-DF2": 1.31, "RPBE": 1.41, "BEEF-vdW": 1.46, "r²SCAN+rVV10": 1.51}, {"member": "Si at 0.0 and 4.5 Å in tetragonal MoSi₂(110)", "note": "The state at 2.3 Å has one of the film's atoms 1.2 Å off its site, so its energy includes that rearrangement.", "rev-vdW-DF2": 1.8, "RPBE": 1.9, "BEEF-vdW": 1.93, "r²SCAN+rVV10": 1.99}, {"member": "Si at 0.0 and 4.6 Å in NiSi₂(111)", "note": "The state at 1.4 Å has one of the film's atoms 1.4 Å off its site, so its energy includes that rearrangement.", "rev-vdW-DF2": 0.1}, {"member": "Si at 0.0 and 4.9 Å in NiSi(111)", "note": "The state at 2.5 Å has a whole plane of the film shifted sideways by 0.3 Å, so its energy may depend on the slab's size."}, {"member": "Si at 0.0 and 5.0 Å in NiSi(010)", "note": "The state at 3.3 Å isn't the lowest that was found. A structure with one of the film's atoms moved by over 1.5 Å lies 0.33 eV lower, in rev-vdW-DF2 on the structures' mesh, and such structures weren't sought for themselves.", "BEEF-vdW": 0.9}, {"member": "Si at 0.0 and 5.1 Å in PtSi(011)"}, {"member": "Si at 0.0 and 5.1 Å in Ti₅Si₃(0001)", "rev-vdW-DF2": 3.82, "RPBE": 3.87, "BEEF-vdW": 3.93, "r²SCAN+rVV10": 4.18}, {"member": "Si at 0.0 and 6.1 Å in CoSi₂(111)", "RPBE": 0.5}, {"member": "Si at 0.4 and 5.4 Å in ScSi(010)", "note": "The state at 0.4 Å wasn't fully relaxed, and has a force of 0.20 eV/Å. The state at 2.1 Å has one of the film's atoms 1.5 Å off its site, so its energy includes that rearrangement. The state at 5.4 Å may be a magnet, as its test with spin gave no usable energy.", "rev-vdW-DF2": 3.67, "RPBE": 3.62, "BEEF-vdW": 3.67, "r²SCAN+rVV10": 3.96}, {"member": "Ta at 0.0 and 4.6 Å in Ta(110)"}, {"member": "Ta at 0.6 and 3.7 Å in ε-TaN(10-11)", "rev-vdW-DF2": -1.09, "RPBE": -1.08, "BEEF-vdW": -1.12, "r²SCAN+rVV10": -1.16}, {"member": "Ta at 0.8 and 4.2 Å in TaSi₂(10-12)", "RPBE": -0.04, "BEEF-vdW": -0.02, "r²SCAN+rVV10": 0.02}, {"member": "Ti at 0.0 and 4.5 Å in Ti(0001)", "note": "The clean slab is 0.02 eV lower with spin in rev-vdW-DF2, with a moment of 5.1 μB. Every method's energy includes that gain, and the structure wasn't relaxed with it.", "BEEF-vdW": 0.2}, {"member": "Ti at 0.2 and 4.2 Å in TiN(100)"}, {"member": "Ti at 0.2 and 5.1 Å in Ti₅Si₃(0001)", "r²SCAN+rVV10": -0.1}, {"member": "Ti at 0.4 and 5.1 Å in TiSi(210)", "rev-vdW-DF2": -0.03, "RPBE": -0.07, "BEEF-vdW": -0.03, "r²SCAN+rVV10": -0.04}, {"member": "Ti at 1.3 and 4.0 Å in Al₃Ti(110)", "BEEF-vdW": -0.09, "r²SCAN+rVV10": -0.07}, {"member": "Ti at 1.3 and 4.2 Å in γ-TiAl(110)", "rev-vdW-DF2": 0.09, "RPBE": 0.07}, {"member": "W at 0.0 and 4.4 Å in W(110)", "rev-vdW-DF2": -0.08, "RPBE": 0.01, "BEEF-vdW": -0.01, "r²SCAN+rVV10": 0.04}, {"member": "W at 1.2 and 5.1 Å in tetragonal WSi₂(112)"}]}, {"quantity": "the energy at the outer site over that at the inner, in eV", "methods_and_checks": ["Plane-wave PAW DFT in VASP 6.6.1, with its usual datasets at 450 eV. rev-vdW-DF2 made the structures, from the proposals of the learned potential PET-MAD. RPBE, BEEF-vdW and r²SCAN+rVV10 are single points on those, with all lengths scaled to each one's own lattice. The face is an ideal one, in a small cell with no other defect, and energies are electronic unless they say otherwise. The outer site is that element's outermost, and the inner one the deepest that was calculated on the same sublattice, each with its depth under the face's outermost atoms. B, C, N, O, P, S, the halogens, Ga, As, In and Sb are counted from their hydrides less H2, H from H2, Mn from its free atom, and the rest from their solids. Our check against measurements, mostly quoted ones, had only lone atoms in pure metals, with no halogen and only two on a lattice site. It added the interstitials' zero-point energies. For the deepest H's energy against the enthalpy of solution in the bulk, in 14 cases (H), rev-vdW-DF2 was off by a mean 0.11 eV (24% of their mean size), and by 21% in the changes between them, which met our mark. The first figure is 42% in RPBE, 52% in BEEF-vdW and 23% in r²SCAN+rVV10. For the face's state against the deepest, beside the enthalpy of segregation, in 15 cases (C, S, Si and H), rev-vdW-DF2 was off by a mean 0.29 eV (23% of their mean size), and by 56% in the changes between them, which missed our mark. The first figure is 25% in RPBE, 25% in BEEF-vdW and 30% in r²SCAN+rVV10. Those on a lattice site were off by 0.70 eV (50%) and 0.75 eV (79%), against measurements that we had marked beforehand as weak."], "members": [{"member": "Al at 0.0 and 4.1 Å in CoAl(110)", "BEEF-vdW": -1.01, "r²SCAN+rVV10": -1.29}, {"member": "Al at 0.0 and 4.2 Å in NiAl(110)", "RPBE": -0.78, "BEEF-vdW": -0.79, "r²SCAN+rVV10": -1.04}, {"member": "Al at 0.0 and 4.2 Å in RuAl(110)", "RPBE": -0.4, "BEEF-vdW": -0.4, "r²SCAN+rVV10": -0.49}, {"member": "Al at 0.0 and 4.4 Å in IrAl(110)", "RPBE": -1.02, "BEEF-vdW": -0.99, "r²SCAN+rVV10": -1.25}, {"member": "Al at 0.0 and 4.7 Å in Al(111)"}, {"member": "Al at 0.0 and 4.7 Å in θ-CuAl₂(001)", "rev-vdW-DF2": 0.4, "r²SCAN+rVV10": 0.3}, {"member": "Al at 0.0 and 4.9 Å in Al₃Sc(111)"}, {"member": "Al at 0.0 and 5.4 Å in Al₃Ti(110)"}, {"member": "Al at 0.0 and 5.8 Å in RuAl(100)", "rev-vdW-DF2": 0.06, "RPBE": -0.06, "BEEF-vdW": -0.01, "r²SCAN+rVV10": 0.02}, {"member": "Co at 0.0 and 3.8 Å in CoSi₂(110)", "note": "At 0.0 Å the guest lies 0.9 Å off the site, beside or over the vacancy, rather than in it. At 3.8 Å the guest lies 1.0 Å off the site, beside or over the vacancy, rather than in it. The state at 1.9 Å has one of the film's atoms 1.3 Å off its site, so its energy includes that rearrangement.", "rev-vdW-DF2": -2.05, "RPBE": -1.87, "BEEF-vdW": -1.93, "r²SCAN+rVV10": -2.25}, {"member": "Co at 0.0 and 4.0 Å in Co(0001)", "rev-vdW-DF2": -1.14, "RPBE": -0.92, "r²SCAN+rVV10": -1.14}, {"member": "Co at 0.1 and 4.3 Å in CoSi(100)", "note": "The clean slab may be a magnet, as its test with spin gave no usable energy. The state at 0.9 Å may be a magnet, as its test with spin gave no usable energy. The state at 0.9 Å has one of the film's atoms 1.2 Å off its site, so its energy includes that rearrangement.", "rev-vdW-DF2": -2.62, "RPBE": -2.54, "BEEF-vdW": -2.65, "r²SCAN+rVV10": -3.26}, {"member": "Co at 0.2 and 4.1 Å in CoAl(110)", "rev-vdW-DF2": -2.23, "RPBE": -2.11, "BEEF-vdW": -2.18, "r²SCAN+rVV10": -2.92}, {"member": "Co at 0.7 and 3.8 Å in CoSi₂(111)", "note": "At 3.8 Å the guest lies 0.9 Å off the site, beside or over the vacancy, rather than in it. The state at 3.8 Å has one of the film's atoms 1.2 Å off its site, so its energy includes that rearrangement.", "rev-vdW-DF2": -1.09, "RPBE": -0.96, "BEEF-vdW": -1.05, "r²SCAN+rVV10": -1.05}, {"member": "Cu at 0.0 and 3.7 Å in Cu(110)", "rev-vdW-DF2": -0.09, "RPBE": 0.09, "r²SCAN+rVV10": -0.4}, {"member": "Cu at 0.0 and 4.1 Å in Cu(111)", "RPBE": -0.07, "BEEF-vdW": 0.0}, {"member": "Cu at 0.0 and 5.4 Å in Cu(100)", "rev-vdW-DF2": 0.0}, {"member": "Ir at 0.3 and 4.4 Å in IrAl(110)", "rev-vdW-DF2": -2.03, "RPBE": -1.9, "BEEF-vdW": -1.87, "r²SCAN+rVV10": -2.37}, {"member": "Ir at 0.6 and 3.5 Å in IrSi(011)", "note": "At 0.6 Å the guest lies 1.0 Å off the site, beside or over the vacancy, rather than in it. The state at 3.5 Å has a whole plane of the film shifted sideways by 0.4 Å, so its energy may depend on the slab's size.", "RPBE": -0.09, "BEEF-vdW": -0.2}, {"member": "Mo at 0.0 and 4.0 Å in Mo(321)", "note": "The state at 2.3 Å may be a magnet, as its test with spin gave no usable energy.", "RPBE": -0.83, "r²SCAN+rVV10": -0.99}, {"member": "Mo at 0.0 and 4.4 Å in Mo(110)", "rev-vdW-DF2": -0.9, "RPBE": -0.84, "BEEF-vdW": -0.83, "r²SCAN+rVV10": -0.99}, {"member": "Mo at 0.0 and 4.6 Å in Mo(100)", "rev-vdW-DF2": -1.48, "RPBE": -1.41, "BEEF-vdW": -1.4, "r²SCAN+rVV10": -1.62}, {"member": "Mo at 0.0 and 5.2 Å in Mo(111)", "rev-vdW-DF2": -1.12, "RPBE": -1.05, "r²SCAN+rVV10": -1.24}, {"member": "Mo at 0.1 and 4.6 Å in tetragonal MoSi₂(110)", "rev-vdW-DF2": -1.55, "RPBE": -1.58, "BEEF-vdW": -1.61, "r²SCAN+rVV10": -1.84}, {"member": "Mo at 1.1 and 5.0 Å in tetragonal MoSi₂(112)", "BEEF-vdW": -0.89, "r²SCAN+rVV10": -1.05}, {"member": "Mo at 1.2 and 4.6 Å in hexagonal MoSi₂(10-11)", "RPBE": -0.62, "r²SCAN+rVV10": -0.77}, {"member": "N at 0.0 and 4.3 Å in TiN(100)", "note": "At 0.0 Å the guest lies 1.5 Å off the site, beside or over the vacancy, rather than in it. At 4.3 Å the guest lies 1.2 Å off the site, beside or over the vacancy, rather than in it. The state at 0.0 Å isn't the lowest that was found. A structure with the guest over 2.4 Å from the site lies 0.39 eV lower, in rev-vdW-DF2 on the structures' mesh, and such structures weren't sought for themselves. The state at 2.1 Å isn't the lowest that was found. A structure with one of the film's atoms moved by over 1.5 Å lies 6.67 eV lower, in rev-vdW-DF2 on the structures' mesh, and such structures weren't sought for themselves.", "rev-vdW-DF2": -6.17, "RPBE": -5.8, "BEEF-vdW": -5.94, "r²SCAN+rVV10": -6.52}, {"member": "N at 0.0 and 4.8 Å in ε-TaN(10-11)", "note": "At 0.0 Å the guest lies 1.6 Å off the site, beside or over the vacancy, rather than in it. At 4.8 Å the guest lies 1.0 Å off the site, beside or over the vacancy, rather than in it. The state at 4.8 Å isn't the lowest that was found. A structure with one of the film's atoms moved by over 1.5 Å lies 5.94 eV lower, in rev-vdW-DF2 on the structures' mesh, and such structures weren't sought for themselves.", "rev-vdW-DF2": -8.04, "RPBE": -7.69, "BEEF-vdW": -7.89, "r²SCAN+rVV10": -8.56}, {"member": "Nb at 0.7 and 4.1 Å in NbSi₂(10-12)", "r²SCAN+rVV10": -0.38}, {"member": "Ni at 0.0 and 4.0 Å in Ni(111)", "rev-vdW-DF2": -0.73, "r²SCAN+rVV10": -0.85}, {"member": "Ni at 0.0 and 4.4 Å in δ-Ni₂Si(100)", "note": "The clean slab may be a magnet, as its test with spin gave no usable energy. The state at 3.8 Å has a whole plane of the film shifted sideways by 0.3 Å, so its energy may depend on the slab's size.", "rev-vdW-DF2": -0.69, "r²SCAN+rVV10": -1.11}, {"member": "Ni at 0.0 and 5.2 Å in Ni(100)", "RPBE": -0.77, "BEEF-vdW": -0.74, "r²SCAN+rVV10": -1.32}, {"member": "Ni at 0.2 and 4.2 Å in NiAl(110)", "rev-vdW-DF2": -1.44, "RPBE": -1.39, "BEEF-vdW": -1.39, "r²SCAN+rVV10": -1.86}, {"member": "Ni at 0.3 and 4.0 Å in NiSi(111)", "note": "At 0.3 Å the guest lies 1.1 Å off the site, beside or over the vacancy, rather than in it. The state at 0.3 Å has one of the film's atoms 1.4 Å off its site, so its energy includes that rearrangement. The state at 1.7 Å has a whole plane of the film shifted sideways by 0.3 Å, so its energy may depend on the slab's size. The state at 1.7 Å isn't the lowest that was found. A structure with one of the film's atoms moved by over 1.5 Å lies 0.07 eV lower, in rev-vdW-DF2 on the structures' mesh, and such structures weren't sought for themselves. The state at 4.0 Å isn't the lowest that was found. A structure with one of the film's atoms moved by over 1.5 Å lies 0.77 eV lower, in rev-vdW-DF2 on the structures' mesh, and such structures weren't sought for themselves.", "rev-vdW-DF2": -1.97, "RPBE": -2.0, "BEEF-vdW": -2.12, "r²SCAN+rVV10": -2.52}, {"member": "Pd at 0.0 and 3.9 Å in Pd(100)", "RPBE": 0.79, "BEEF-vdW": 0.83}, {"member": "Pt at 0.0 and 4.6 Å in Pt(111)", "rev-vdW-DF2": 0.5, "RPBE": 0.62}, {"member": "Pt at 1.0 and 4.0 Å in PtSi(011)", "RPBE": -0.08, "BEEF-vdW": -0.08}, {"member": "Rh at 0.0 and 3.7 Å in Rh(100)", "rev-vdW-DF2": -0.62, "RPBE": -0.4, "r²SCAN+rVV10": -0.69}, {"member": "Rh at 0.0 and 4.3 Å in Rh(111)"}, {"member": "Rh at 0.0 and 4.5 Å in Rh(211)", "RPBE": -0.4}, {"member": "Rh at 0.0 and 5.2 Å in Rh(110)", "RPBE": -0.38}, {"member": "Ru at 0.0 and 3.9 Å in Ru(10-15)", "rev-vdW-DF2": -1.31, "RPBE": -1.1, "BEEF-vdW": -1.06, "r²SCAN+rVV10": -1.38}, {"member": "Ru at 0.0 and 4.2 Å in Ru(0001)", "rev-vdW-DF2": -1.37, "RPBE": -1.21, "BEEF-vdW": -1.15, "r²SCAN+rVV10": -1.45}, {"member": "Ru at 0.0 and 4.2 Å in RuAl(110)", "rev-vdW-DF2": -1.09, "RPBE": -0.96, "r²SCAN+rVV10": -1.12}, {"member": "Ru at 0.0 and 4.4 Å in Ru(10-11)", "rev-vdW-DF2": -1.45, "RPBE": -1.27, "BEEF-vdW": -1.2, "r²SCAN+rVV10": -1.55}, {"member": "Ru at 0.0 and 4.6 Å in Ru(10-10)", "rev-vdW-DF2": -1.45, "RPBE": -1.28, "BEEF-vdW": -1.21, "r²SCAN+rVV10": -1.56}, {"member": "Ru at 1.3 and 4.3 Å in RuAl(100)", "RPBE": 1.0, "r²SCAN+rVV10": 1.17}, {"member": "Sc at 0.2 and 4.9 Å in Al₃Sc(111)", "rev-vdW-DF2": -0.03, "RPBE": -0.03, "BEEF-vdW": -0.02, "r²SCAN+rVV10": -0.04}, {"member": "Si at 0.0 and 3.2 Å in Mo₃Si(110)", "RPBE": -0.83}, {"member": "Si at 0.0 and 3.8 Å in CoSi₂(110)"}, {"member": "Si at 0.0 and 4.2 Å in MnP-type RhSi(011)", "note": "The state at 1.4 Å has a whole plane of the film shifted sideways by 0.3 Å, so its energy may depend on the slab's size. The state at 4.2 Å has a whole plane of the film shifted sideways by 0.5 Å, so its energy may depend on the slab's size.", "RPBE": -0.92, "BEEF-vdW": -1.04, "r²SCAN+rVV10": -1.18}, {"member": "Si at 0.0 and 4.2 Å in TaSi₂(10-12)", "note": "The state at 1.9 Å has one of the film's atoms 1.2 Å off its site, so its energy includes that rearrangement.", "rev-vdW-DF2": -0.84, "RPBE": -0.92, "BEEF-vdW": -0.96}, {"member": "Si at 0.0 and 4.4 Å in CoSi(100)", "note": "The clean slab may be a magnet, as its test with spin gave no usable energy.", "rev-vdW-DF2": -1.32, "RPBE": -1.3, "BEEF-vdW": -1.34, "r²SCAN+rVV10": -1.64}, {"member": "Si at 0.0 and 4.4 Å in tetragonal MoSi₂(112)", "rev-vdW-DF2": -1.49, "RPBE": -1.59, "BEEF-vdW": -1.64, "r²SCAN+rVV10": -1.77}, {"member": "Si at 0.0 and 4.4 Å in tetragonal WSi₂(112)", "note": "The state at 2.5 Å isn't the lowest that was found. A structure with one of the film's atoms moved by over 1.5 Å lies 0.04 eV lower, in rev-vdW-DF2 on the structures' mesh, and such structures weren't sought for themselves.", "rev-vdW-DF2": -1.63, "RPBE": -1.75, "BEEF-vdW": -1.83, "r²SCAN+rVV10": -1.98}, {"member": "Si at 0.0 and 4.5 Å in tetragonal MoSi₂(110)", "note": "The state at 2.3 Å has one of the film's atoms 1.2 Å off its site, so its energy includes that rearrangement.", "rev-vdW-DF2": -1.92, "RPBE": -1.99, "BEEF-vdW": -2.02, "r²SCAN+rVV10": -2.05}, {"member": "Si at 0.0 and 4.6 Å in NiSi₂(111)", "note": "The state at 1.4 Å has one of the film's atoms 1.4 Å off its site, so its energy includes that rearrangement.", "BEEF-vdW": 0.09}, {"member": "Si at 0.0 and 4.9 Å in NiSi(111)", "note": "The state at 2.5 Å has a whole plane of the film shifted sideways by 0.3 Å, so its energy may depend on the slab's size.", "rev-vdW-DF2": -0.8, "RPBE": -0.79, "r²SCAN+rVV10": -1.02}, {"member": "Si at 0.0 and 5.0 Å in NiSi(010)", "note": "The state at 3.3 Å isn't the lowest that was found. A structure with one of the film's atoms moved by over 1.5 Å lies 0.33 eV lower, in rev-vdW-DF2 on the structures' mesh, and such structures weren't sought for themselves.", "rev-vdW-DF2": -1.24, "BEEF-vdW": -1.26, "r²SCAN+rVV10": -1.48}, {"member": "Si at 0.0 and 5.1 Å in PtSi(011)", "RPBE": -0.09, "BEEF-vdW": -0.14}, {"member": "Si at 0.0 and 5.1 Å in Ti₅Si₃(0001)", "rev-vdW-DF2": -1.37, "RPBE": -1.32, "BEEF-vdW": -1.42, "r²SCAN+rVV10": -1.43}, {"member": "Si at 0.0 and 6.1 Å in CoSi₂(111)"}, {"member": "Si at 0.4 and 5.4 Å in ScSi(010)", "note": "The state at 0.4 Å wasn't fully relaxed, and has a force of 0.20 eV/Å. The state at 2.1 Å has one of the film's atoms 1.5 Å off its site, so its energy includes that rearrangement. The state at 5.4 Å may be a magnet, as its test with spin gave no usable energy.", "rev-vdW-DF2": -0.73, "RPBE": -0.72, "BEEF-vdW": -0.7}, {"member": "Ta at 0.0 and 4.6 Å in Ta(110)", "RPBE": -0.89, "BEEF-vdW": -0.92, "r²SCAN+rVV10": -1.0}, {"member": "Ta at 0.6 and 3.7 Å in ε-TaN(10-11)", "rev-vdW-DF2": -0.4, "BEEF-vdW": -0.37}, {"member": "Ta at 0.8 and 4.2 Å in TaSi₂(10-12)", "rev-vdW-DF2": -0.38}, {"member": "Ti at 0.0 and 4.5 Å in Ti(0001)", "note": "The clean slab is 0.02 eV lower with spin in rev-vdW-DF2, with a moment of 5.1 μB. Every method's energy includes that gain, and the structure wasn't relaxed with it."}, {"member": "Ti at 0.2 and 4.2 Å in TiN(100)"}, {"member": "Ti at 0.2 and 5.1 Å in Ti₅Si₃(0001)", "rev-vdW-DF2": 0.01, "RPBE": -0.01, "BEEF-vdW": 0.02, "r²SCAN+rVV10": -0.03}, {"member": "Ti at 0.4 and 5.1 Å in TiSi(210)", "rev-vdW-DF2": -0.07, "RPBE": -0.08, "BEEF-vdW": -0.08}, {"member": "Ti at 1.3 and 4.0 Å in Al₃Ti(110)", "rev-vdW-DF2": -0.03, "RPBE": -0.04, "BEEF-vdW": -0.03, "r²SCAN+rVV10": -0.04}, {"member": "Ti at 1.3 and 4.2 Å in γ-TiAl(110)", "rev-vdW-DF2": -0.08, "RPBE": -0.08, "BEEF-vdW": -0.09, "r²SCAN+rVV10": -0.09}, {"member": "W at 0.0 and 4.4 Å in W(110)", "rev-vdW-DF2": -1.16, "RPBE": -1.13, "BEEF-vdW": -1.15, "r²SCAN+rVV10": -1.3}, {"member": "W at 1.2 and 5.1 Å in tetragonal WSi₂(112)", "rev-vdW-DF2": -0.74, "r²SCAN+rVV10": -0.92}]}]}